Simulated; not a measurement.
{"formula": "Cu2HgO4", "space_group": "I4_1/a", "property": "point defect", "of": {"defect": "Li on Hg's site"}, "method": {"name": "HSE06 supercell at one k-point, with the atoms held where r²SCAN left them after a search in PBEsol, and corrected for its size", "program": "VASP 6.6.1, with our DFT code for the band gap and the permittivities, and pydefect 0.10.1 for the correction"}, "notes": ["This Li has no valence electron left to give once the defect's charge is −1, so at +1 the further holes are on the host's atoms. Only the nearest neighbours are listed, so longer bonds may be left out."], "caution": "Some of these results are doubtful; see the notes after them.", "structure": {"origin_choice": 2, "cell": {"a": 5.762, "c": 9.348}, "sites": [["Cu", "8c", 0, 0, 0], ["Hg", "4b", 0, 0.25, 0.625], ["O", "16f", 0.1367, 0.0211, 0.824]], "relaxed_in": "r²SCAN", "starting_structure": "a calculated one, made by putting other elements into a structure from the Materials Project or the Crystallography Open Database and relaxing it with the learned potential PET-OMat"}, "values": {"host_band_gap_eV": 1.61, "stable_charges": [1, -1], "transition_levels": [{"charges": "+1/-1", "above_valence_band_eV": 0.4, "below_conduction_band_eV": 1.21}]}, "ground_state": {"method": "r²SCAN", "program": "our DFT code", "energy_above_hull_meV_per_atom": 0, "magnetic_order": "none"}, "notes_on_the_results": {"notes": ["Charges from +1 to −1 were calculated, in a supercell of 84 atoms whose images lie 10.2 Å apart. There, at one mean-value k-point, away from Γ, VASP relaxed ten defect structures with PBEsol, and then, with r²SCAN, the best at each charge that the defect held. A relaxation stops, often at its first step in the second functional, once it is predicted to gain under 4 meV more in the first or 8 meV in the second, and that gain is counted. One that runs out of steps may have up to 50 meV left. The size correction (after Kumagai and Oba) uses a static permittivity of 14.0 to 18.8 by axis, from our DFT code's perturbation theory with r²SCAN. That functional gives this crystal a direct gap of only 0.51 eV, so the permittivity is a rough one, from a coarse k-mesh that avoids the points of high symmetry.", "VASP then ran HSE06 on three of the defect's structures and on the perfect cell, with the atoms held. Those are the states that were stable in r²SCAN or might become so, and the hybrid hasn't tested any other charge. The valence-band top is the perfect cell's highest level, moved by r²SCAN's step from its k-point to the true top, and the gap of 1.6 eV is HSE06's by our DFT code. These values leave out spin–orbit coupling, which narrows the ground state's gap by 0.02 eV.", "As the Fermi level rises through the gap, the defect's charge goes from +1 to −1. (+1/−1) lies 0.40 eV above the valence-band top and 1.21 eV below the conduction-band bottom. It takes more than one electron at once (negative U), and there the charge 0 lies 0.36 eV higher.", "Counting from the valence-band top, the study from r²SCAN's energies, in the same gap, has (+1/−1) unsettled at 0.42 eV.", "At a charge of −1, it has 8 O at 2.37 to 2.51 Å, where Hg had 8 O at 2.41 to 2.52 Å. At a charge of +1, it has 7 O at 2.08 to 2.64 Å, where Hg had 8 O at 2.41 to 2.52 Å (of which 1 O is now 2.77 Å away), and lies 0.5 Å off the site, and one O atom has moved 1.1 Å towards the defect's site, and two O have formed a bond of 1.43 Å.", "At a charge of +1, HSE06 leaves a force of 1.7 eV/Å, net of any in the perfect cell, on an atom, so that state might gain up to some tenths of an eV by relaxing.", "The remaining notes are on the crystal's structure and ground state.", "Learned potentials relaxed some other structures of this formula and put them higher, and DFT didn't calculate them, so one may still be lower.", "In r²SCAN, a gap as narrow as this crystal's is often half the real one, or less."], "on_the_method": {"known_error": "Only two deep acceptors' levels were checked, which were 0.06 and 0.13 eV deeper than measured."}}, "run_times": {"this_property": ["Our DFT code, r²SCAN single point (14 atoms, 4×4×4 k-mesh): 6 s on 4 vCPUs (Intel Xeon).", "Our DFT code, HSE06 single point with band energies (14 atoms, 5×5×5 k-mesh, bands at 1 k-point): 1.8 min on 16 vCPUs (Intel Xeon).", "Our DFT code, r²SCAN single point with band energies (14 atoms, 5×5×5 k-mesh, bands at 4 k-points): 6 s on 4 vCPUs (Intel Xeon).", "Our DFT code, r²SCAN DFPT permittivity and Born charges with their ground state (14 atoms, 4×4×4 k-mesh): 4.7 min on 16 vCPUs (Intel Xeon).", "Our DFT code, r²SCAN DFPT Γ-point phonons with their ground state (14 atoms, 4×4×4 k-mesh): 16 min on 16 vCPUs (Intel Xeon).", "pydefect, finite-size charge corrections, 11 runs: 2 to 3 s each on 4 vCPUs, summing to 23 s.", "Its runs, timed or not, include those on the perfect crystal, and the semilocal search for the defect's structures."]}}